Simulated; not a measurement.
{"formula": "BaPd2GeSe4", "space_group": "I-42m", "property": "optical response and colour of a metal", "method": {"name": "r²SCAN+rVV10", "program": "dft", "known_error": "In our tests on 21 metals, its reflectance near 633 nm missed the measured one by 4 percentage points in the median, but by 19 to 28 in copper, TiN and AuAl₂, and in an earlier test by 38 in VN."}, "notes": ["The spectrum is that of independent particles, without local fields or spin–orbit coupling. The free electrons' damping isn't calculated, but taken as 0.1 eV. The transitions between bands are smeared by 0.1 eV, and their lifetimes, which would smooth peaks and dips, are left out.", "A reflectance is a flat surface's at normal incidence, and the colour is that of its mirror reflection in daylight. They and ε are means over polarisations. The film is free-standing and has that mean ε, and the sunlight is AM1.5G. The sphere is far smaller than the wavelength, and a value for a range is a mean over photon energy. The dip is the lowest clear local minimum from 390 to 750 nm, and its place is only rough.", "The lowest plasmon is taken as the first energy at which ε₁ rises through zero with an ε₂ under 2, or under 5 if that zero is sharp. The strongest peak of energy loss can lie far higher. Over 8 eV ε₁ often grazes zero, so the plasmon can be many eV wide, and another zero could have counted. Its energy hasn't been tested against measurement."], "structure": {"cell": {"a": 6.881, "c": 8.168}, "sites": [["Ba", "2a", 0, 0, 0], ["Pd", "4d", 0, 0.5, 0.25], ["Ge", "2b", 0, 0, 0.5], ["Se", "8i", 0.1981, 0.1981, 0.3234]], "relaxed_in": "r²SCAN+rVV10", "starting_structure": "a calculated one from the Alexandria database"}, "values": {"unscreened_plasma_energy_of_free_electrons_eV": 1.92, "least_unscreened_plasma_energy_over_polarisations_eV": 1.65, "polarisation_of_plasmon_and_onset": "across c", "lowest_plasmon_eV": 14.44, "interband_onset_eV": null, "reflectance_percent": {"450 nm": 22, "550 nm": 29, "633 nm": 33, "650 nm": 36}, "permittivity_at_633_nm": {"ε1": 1.2, "ε2": 7.9}, "dip_in_reflectance": {"wavelength_nm": 450, "reflectance_percent": 22}, "interband_ε2": {"0.5 eV": 28, "0.75 eV": 18, "1 eV": 11, "1.25 eV": 5.7, "1.5 eV": 10, "2 eV": 7.2, "3 eV": 5.3, "5 eV": 6.5}, "colour_CIELAB": {"L*": 61, "a*": -2, "b*": 10, "C*": 10}, "sunlight_absorbed_by_an_opaque_piece_percent": 65, "daylight_through_a_10_nm_film_percent": 55, "width_of_hyperbolic_range_eV": 0.0, "absorption_of_a_small_sphere_in_water_um2_per_um3": {"400 to 700 nm": 16, "700 to 1350 nm": 7.3}, "mean_interband_ε2_from_800_to_2500_nm": 13}, "ground_state": {"method": "r²SCAN+rVV10", "program": "dft", "energy_above_hull_meV_per_atom": 118, "magnetic_order": "none"}, "notes_on_the_results": {"notes": ["The free electrons' plasma energy is 1.92 eV (2.0 across c and 1.7 along c). The plasmon is given for light polarised across c, where the crystal conducts best. That polarisation's ε₁ first rises through zero at 1.17 eV, but with an ε₂ of 9.5 that is too damped to count as a plasmon. The lowest zero that is sharp, or has little loss, is the plasmon at 14.44 eV.", "Up to 8 eV, the mean ε₂ of the transitions between bands has local peaks of 12 at 1.7 eV, 6.2 at 3.1 eV, 8.0 at 5.2 eV and 7.3 at 6.2 eV. For light polarised across c, the ε₂ of the transitions between bands is already over 1 at 0.3 eV, the lowest energy that is looked at, so no onset is given. A clear window, in which it stays under 1 just above the plasmon, is looked for only where the plasmon lies under 5 eV.", "At 633 nm, by axis, ε is 0.40 + 10i across c and 2.8 + 3.0i along c. Depending on the polarisation, it reflects 42% across c and 16% along c, a contrast of 26 points.", "Between 0.5 and 5 eV, a small sphere of it in water absorbs with its most prominent peak at 2.52 eV, where its cross-section for each volume is 21 μm² per μm³ and ε is 1.4 + 5.6i for the polarisation that absorbs most. By 5 eV that cross-section has risen further, to 34. The sphere's plasmon needs ε₁ near −3.5 and a small ε₂.", "From 7.25 eV to 7.73 eV, ε₁ is negative for one polarisation and positive for another, and that is the widest of several such stretches. But to count as hyperbolic it has to be larger in size than ε₂ in both, and no such range is 0.05 eV wide. Within that stretch it comes nearest at 7.40 eV, where ε is −0.74 + 5.5i across c and 1.1 + 5.6i along c."]}, "run_times": {"this_property": ["r²SCAN+rVV10 single point with independent-particle optics (8 atoms, 7×7×7 k-mesh, 133 bands, k·p interpolation between the k-points): 3.5 min on 4 vCPUs (Intel Xeon)."]}}